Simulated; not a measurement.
{"formula": "BaAg2RhCl8", "space_group": "P-1", "property": "band gap", "method": {"name": "HSE06, without phonons or spin–orbit coupling", "program": "dft", "known_error": "In our tests HSE06 and r²SCAN disagreed on which magnets are half-metals, as on Co₂MnSi and Co₂FeSi, and we have no test of one spin's gap against measurement."}, "notes": ["HSE06 exaggerates a metal's splitting of the spins, and can make a half-metal of one that really has no such gap, or no moments.", "The calculation keeps the crystal's symmetry, so it could miss a gap that needs orbitals or charges to order, or atoms to pair.", "The remaining notes are on the crystal's structure and ground state.", "Without a U, r²SCAN+rVV10 can turn an insulating oxide or halide with moments into a metal.", "r²SCAN+rVV10 can give a metal moments that are too large, or that the real one lacks, and can choose the wrong order."], "caution": "The crystal's structure or ground state is in some doubt; see the notes after the results.", "values": {"band_gap_eV": 0.0, "gap_of_one_spin_eV": 2.98, "sizes_of_the_largest_moments_within_atomic_spheres_μB": {"Ag": 0.19}}, "structure": {"cell": {"a": 5.718, "b": 6.443, "c": 8.574, "alpha": 90.51, "beta": 94.53, "gamma": 112.23}, "sites": [["Ag", "2i", 0.0437, 0.5032, 0.7347], ["Ba", "1a", 0, 0, 0], ["Rh", "1b", 0, 0, 0.5], ["Cl", "2i", 0.2389, 0.2527, 0.3235], ["Cl", "2i", 0.2364, 0.7783, 0.4774], ["Cl", "2i", 0.2741, 0.2169, 0.7098], ["Cl", "2i", 0.3092, 0.6962, 0.9757]], "relaxed_in": "r²SCAN+rVV10", "starting_structure": "a calculated one from the Alexandria database"}, "ground_state": {"method": "r²SCAN+rVV10", "program": "dft", "energy_above_hull_meV_per_atom": 62, "band_gap_eV": 0.0, "magnetic_order": "ferromagnetic", "kind_of_order_is_decided_in_this_method": false}, "notes_on_the_results": {"notes": ["It is a half-metal in HSE06: the majority spin has a gap of 2.98 eV, with the Fermi level about 0.4 eV above the gap's lower edge.", "In r²SCAN+rVV10 it isn't a half-metal.", "The remaining notes are on the crystal's structure and ground state.", "The crystal's strongest bonds, judged by their lengths, formed layers before its relaxation, and now form a three-dimensional network.", "The magnetic order is undecided, since the lowest states are too close to rank with confidence."]}, "run_times": {"this_property": ["HSE06 single point with band energies (12 atoms, 60 k-points, bands at 18 k-points, spin-polarised): 58 s on 32 vCPUs (Intel Xeon).", "PBEsol+U single point (12 atoms, 12 k-points, spin-polarised): 17 s on 4 vCPUs (Intel Xeon).", "HSE06 single point (12 atoms, 60 k-points, spin-polarised): 44 s on 32 vCPUs (Intel Xeon).", "Together these used 56 vCPU-minutes."]}}